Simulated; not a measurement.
{"formula": "BaFe(AsO4)2", "space_group": "C2/m", "property": "dielectric response", "method": {"name": "r²SCAN+U (U = 2.5 eV on Fe) finite displacements for the vibrations and the Born charges, by forces and Berry phases, and HSE06 perturbation theory for the electronic permittivity, at 0 K, in its magnetic order and averaged over that order's domains", "program": "dft", "known_error": "In our tests of this method on magnetic insulators in which HSE06 gave a value, most of them with a U, the electronic permittivity was typically 5% from the measured one (12 crystals, whose mean errors reached 10%), and the static one typically 7% (15, many measured at room temperature, whose mean errors reached 21%)."}, "notes": ["Perturbation theory here doesn't take r²SCAN with spin, so the electronic permittivity is HSE06's, on the same structure.", "The indices and the reflectance, at normal incidence, hold well below the gap and above the vibrations, and the polarisability is by Clausius and Mossotti's relation. A single permittivity is a mean over directions, and the single index and the reflectance follow from the mean electronic permittivity. The principal indices are listed lowest first, and the birefringence is their spread.", "Tensors have x along a and y in the plane of a and b, and a Born tensor is that of the atom at its site's listed position, with a row for each direction of the field. An element's sites are numbered in the structure's order.", "The listed frequencies are harmonic, at Γ and transverse, with each degenerate set given once. Stability away from Γ wasn't calculated.", "The remaining notes are on the crystal's structure and ground state.", "In our tests on oxides, the gap in r²SCAN with a U missed measured ones by 0.5 eV on average, and was about as often too wide as too narrow.", "r²SCAN+U can choose the wrong magnetic order, or give one to a crystal that really has none."], "caution": "Some of these results are doubtful; see the notes after them.", "values": {"static_permittivity": 12.6, "electronic_permittivity": 4.13, "ionic_permittivity": 8.46, "refractive_index": 2.03, "principal_refractive_indices": [1.916, 2.014, 2.158], "birefringence": 0.242, "reflectance_below_the_gap": 0.116, "electronic_polarisability_Å3_per_formula_unit": 20.7, "static_permittivity_tensor": [[11.5, 0, 0.26], [0, 17.6, 0], [0.26, 0, 8.61]], "electronic_permittivity_tensor": [[4.64, 0, 0.12], [0, 4.06, 0], [0.12, 0, 3.69]], "born_charges_e": [{"site": "Ba", "mean": 2.91, "tensor": [[2.44, 0, 0.15], [0, 2.4, 0], [-0.7, 0, 3.91]]}, {"site": "Fe", "mean": 3.85, "tensor": [[4.47, 0, -1.6], [0, 4.4, 0], [0.69, 0, 2.68]]}, {"site": "As", "mean": 4.2, "tensor": [[4.69, 0, 1.91], [0, 4.78, 0], [-0.4, 0, 3.14]]}, {"site": "O1", "mean": -1.79, "tensor": [[-3.45, 0, -1.64], [0, -0.79, 0], [-0.76, 0, -1.12]]}, {"site": "O2", "mean": -1.85, "tensor": [[-1.81, 0, 0.01], [0, -1.56, 0], [0.64, 0, -2.18]]}, {"site": "O3", "mean": -1.97, "tensor": [[-1.44, -0.92, 0.22], [-0.8, -2.91, 0.53], [0.26, 0.45, -1.57]]}], "infrared_active_frequencies_cm-1": [60, 78, 135, 140, 205, 212, 255, 264, 317, 328, 344, 416, 436, 514, 754, 754, 831, 863], "permittivity_that_each_adds": [2.32, 0.38, 1.03, 0.08, 0.01, 0.3, 0.77, 1.69, 0.12, 0.03, 0.28, 0.0, 0.34, 0.08, 0.4, 0.47, 0.13, 0.03], "other_optical_frequencies_cm-1": [65, 104, 138, 185, 212, 305, 354, 354, 366, 395, 498, 672, 763, 847, 888], "highest_polar_longitudinal_frequency_cm-1": 902}, "structure": {"cell": {"a": 7.966, "b": 5.458, "c": 7.868, "beta": 96.43}, "sites": [["Ba", "2a", 0, 0, 0], ["Fe", "2c", 0, 0, 0.5], ["As", "4i", 0.3781, 0, 0.7026], ["O", "4i", 0.2302, 0, 0.5268], ["O", "4i", 0.3148, 0, 0.8967], ["O", "8j", 0.0009, 0.247, 0.3134]], "relaxed_in": "r²SCAN+U (U = 2.5 eV on Fe)", "starting_structure": "a calculated one, made by putting other elements into a structure from the Materials Project or the Crystallography Open Database and relaxing it with the learned potential PET-OMat"}, "ground_state": {"method": "r²SCAN+U", "program": "dft", "energy_above_hull_meV_per_atom": 65, "magnetic_order": "antiferromagnetic"}, "notes_on_the_results": {"notes": ["Of the 8.46 that the ions add to the mean permittivity, 2.32 comes from the vibration at 60 cm⁻¹ (kinetic energy 61% Ba and 26% O), 1.69 from that at 264 cm⁻¹ (55% O and 43% Fe) and 1.03 from that at 135 cm⁻¹ (68% Ba, 16% As and 15% O). The polar vibrations' mean frequency, weighted by what each adds and taken over inverse squares, is 102 cm⁻¹.", "The lowest optical vibration's kinetic energy is 61% Ba and 26% O, and the highest one's 81% O and 19% As.", "Where the gap without exact exchange is narrow or closed, as it is here, HSE06's electronic permittivity can be far off.", "The structure's symmetry forbids piezoelectricity.", "For comparison, the crystal was relaxed again and calculated wholly in PBEsol, with a U of 3.5 eV on Fe. Its volume there is 0.6% smaller. Its gap on the k-mesh is then 0.72 eV. That gives a mean electronic permittivity of 5.08 and a static one of 16.3, with the lowest vibration at 46 cm⁻¹. That relaxation, and any run in PBEsol with phonons or Berry phases, count in this record's times, but not in its values."]}, "run_times": {"this_property": ["r²SCAN+U finite-difference Γ-point phonons with their ground state (24 atoms, 120 k-points, spin-polarised): 17 min on 16 vCPUs (AMD EPYC).", "r²SCAN+U single point with Berry-phase polarisation, 37 runs (24 atoms, 160 k-points, spin-polarised): 28 s to 1.7 min each on 16 vCPUs (AMD EPYC), summing to 41 min.", "HSE06 single point (24 atoms, 30 k-points, spin-polarised): 13 min on 16 vCPUs (AMD EPYC).", "HSE06 DFPT permittivity and Born charges with their ground state (24 atoms, 30 k-points, further k-points of its own for the field's response, spin-polarised): 9.8 min on 32 vCPUs (AMD EPYC).", "PBEsol+U single point, 4 runs (24 atoms, spin-polarised): from 9 s (32 k-points) to 37 s (128 k-points) on 16 vCPUs (AMD EPYC), summing to 73 s.", "PBEsol+U single point, 2 runs (24 atoms, 16 k-points, spin-polarised, light settings): 13 to 14 s each on 4 vCPUs (AMD EPYC).", "PBEsol+U search for the lowest filling of the orbitals, 2 runs (24 atoms, 12 k-points, spin-polarised, light settings): 10 s each on 4 vCPUs (AMD EPYC).", "PBEsol+U relaxation (24 atoms, 60 k-points, spin-polarised, 11 steps): 41 s on 16 vCPUs (AMD EPYC).", "PBEsol+U single point with band energies, 3 runs (24 atoms, 112 k-points, spin-polarised): from 20 s (bands at 81 k-points) to 50 s (bands at 209 k-points) on 16 vCPUs (AMD EPYC), summing to 91 s.", "PBEsol+U DFPT Γ-point phonons, permittivity and Born charges with their ground state (24 atoms, 112 k-points, further k-points of its own for the field's response, spin-polarised): 7.4 min on 16 vCPUs (Intel Xeon).", "PBEsol+U DFPT Γ-point phonons with their ground state (24 atoms, 480 k-points, spin-polarised): 32 min on 16 vCPUs (AMD EPYC).", "Together these used 36 vCPU-hours."]}}